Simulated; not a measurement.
{"property": "binding energies and charge levels of a defect pair", "host": "monoclinic ZrO₂", "formula": "ZrO2", "space_group": "P2_1/c", "defect": "Ge on a site of Zr next to Mg on a site of Zr", "symbol": "Ge_Zr–Mg_Zr", "method": "The defects' values and the gaps are calculated by DFT, and not measured. The main ones are the hybrid HSE06's, with PBE0's and r²SCAN's beside them where those were obtained. The program is the DFT code, a plane-wave PAW code, at 420 eV, with one mean-value k-point in each supercell. In every functional the cell is held at r²SCAN's lattice, and the host's sites and the distances between them are r²SCAN's. At each charge r²SCAN relaxed many starts in the small cell (sites, bonds made or broken, spins and random moves), and the best of those in the main cell. HSE06 then relaxed the best few at the charges that might be stable, with further starts where a carrier might settle on one atom. PBE0, whose gap is wider, relaxed HSE06's lowest states again. Charged cells have Kumagai and Oba's correction (Phys. Rev. B 89, 195205), by our own code, with the static permittivity. Band edges are the perfect crystal's in the same functional, a hybrid's from a coarse mesh plus r²SCAN's change to a fine one, and they aren't shifted to the measured gap. As a check of the size, r²SCAN's lowest structures were relaxed again in the large cell. There is no spin–orbit coupling, dispersion term or vibrational energy. Each run's spin is collinear and fixed. Open shells with no net spin were tried only on dangling bonds in a covalent crystal, or where some moments had turned over by themselves. Holes on separate anions were mostly tried only with parallel spins, so their net spin is undecided.", "known_error": "Against 60 measured levels of pairs, most of them in Si and none a deep one in an oxide, this method's HSE06 missed by 0.09 eV on average and by at most 0.42, so close levels or spins may be in the wrong order, and 14 of the 60 came out metastable or at or beyond a band's edge. Against 18 measured binding energies HSE06 missed by 0.21 eV on average and by at most 0.74, nearly always binding too strongly. Other functionals' values weren't checked against measurements. Levels in wide-gap oxides and nitrides are probably less sure, since they move with the share of exact exchange. The large cell moved about 95% of r²SCAN's levels and bindings by 0.09 eV or less, though it tends to move a layered host's further. Searching 61 defects again, with three times the random moves, found a lower state in HSE06 for 5 of them, by 0.2 to 0.5 eV, and at 7 of 183 stable charges.", "definitions": "The two parts are nearest neighbours of their kinds of site, and an interstitial lies beside its partner or on an atom beside it. A binding energy is the separate parts' energy less the pair's, so it's positive where they attract. At a fixed charge the parts share it in the cheapest way that their counted states allow, which may leave a hole (h⁺) or an electron (e⁻) to the crystal. At a given Fermi level each has its own stable charge, and electrons come and go at that level. A neutral defect is the lowest of its neutral state and its charged ones with their carriers given to the crystal, at the band's edge or self-trapped. Each charge has the lowest sites, shape and spin that were found for it, so a level may join states on unlike sites. Levels are thermodynamic. Stable charges, structures and unlabelled values are HSE06's. A level at or just beyond an edge is of a localised state, and may lie inside the real gap, above all where HSE06's is too narrow. Another functional's values are for the same charges, from its own valence band, and may lie outside its own gap. They're left out where no such state was obtained in it, or its lowest isn't counted. A state isn't counted if a carrier has over 30% of its weight spread on the far half of the atoms, so shallow, hydrogen-like levels are missing, and such a donor or acceptor shows as charged across the gap. Nor is one in which the host breaks down at an extreme charge, by joining its anions with more holes than the parts bring or by further atoms leaving their sites, though most that have a milder charge's shape do count, as do most pairs with v_O at +2. Such states weren't searched in full. A state's energy is its cell's less the perfect cell's, with its electrons exchanged at the valence band's top and no reservoir for its atoms. Its nearest atoms are in Å from its middle. An atom's moment is the spin in its share of the cell, which can be a neighbour's dangling bond's. A small v is a vacancy.", "notes_with_values_in_HSE06_unless_they_name_another_method": ["Some of these results are doubtful; see the notes after them."], "band_gap_eV": {"HSE06": 5.21, "PBE0": 5.97, "r2SCAN": 4.16}, "binding_energies": {"at_fixed_charge": [{"reaction": "Ge_Zr(0) + Mg_Zr(0) → Ge_Zr–Mg_Zr(0)", "binding_eV": {"HSE06": 0.71, "PBE0": 0.72, "r2SCAN": 0.68, "r2SCAN_in_the_large_cell": 0.65}}, {"reaction": "Ge_Zr(0) + Mg_Zr(-2) → Ge_Zr–Mg_Zr(-2)", "binding_eV": {"HSE06": 0.23, "PBE0": 0.23, "r2SCAN": 0.21, "r2SCAN_in_the_large_cell": 0.16}}, {"reaction": "Ge_Zr(-2) + Mg_Zr(-2) → Ge_Zr–Mg_Zr(-4)", "binding_eV": {"HSE06": -0.37, "PBE0": -0.37, "r2SCAN": -0.37, "r2SCAN_in_the_large_cell": -0.45}}], "by_fermi_level_in_HSE06": [{"fermi_level": "the host's own trapped hole's", "reaction": "Ge_Zr(+1) + Mg_Zr(+2) + 3 e⁻ → Ge_Zr–Mg_Zr(0)", "binding_eV": {"HSE06": -0.24}}, {"fermi_level": "mid-gap", "reaction": "Ge_Zr(0) + Mg_Zr(-2) → Ge_Zr–Mg_Zr(-2)", "binding_eV": {"HSE06": 0.23}}, {"fermi_level": "the conduction band's bottom", "reaction": "Ge_Zr(-2) + Mg_Zr(-2) → Ge_Zr–Mg_Zr(-4)", "binding_eV": {"HSE06": -0.37}}], "between_neutral_defects_in_HSE06": {"binding_eV": {"HSE06": 0.71}, "with_their_carriers_in_the_crystal": []}, "further_apart_in_r2SCAN": {"charge": -2, "about": "Some pairings beyond nearest neighbours, on the nearest pair's kinds of site, each relaxed once at its spin, with no search. A negative energy means that it's bound more strongly.", "pairings": [{"sites_apart_Å": 4.56, "energy_above_the_nearest_pair_eV": {"r2SCAN": 0.19}}]}}, "stable_charges_in_HSE06": [0, -2, -4], "charge_transition_levels": [{"transition": "(0/-2)", "above_valence_band_eV": {"HSE06": 1.6, "PBE0": 1.98, "r2SCAN": 0.8, "r2SCAN_in_the_large_cell": 0.82}, "below_conduction_band_in_HSE06_eV": 3.61}, {"transition": "(-2/-4)", "above_valence_band_eV": {"HSE06": 4.01, "PBE0": 4.4, "r2SCAN": 3.33, "r2SCAN_in_the_large_cell": 3.35}, "below_conduction_band_in_HSE06_eV": 1.2}], "levels_of_metastable_charges_between": [{"transition": "(0/-1)", "above_valence_band_eV": {"HSE06": 1.88, "r2SCAN": 0.93}, "below_conduction_band_in_HSE06_eV": 3.32}, {"transition": "(-1/-2)", "above_valence_band_eV": {"HSE06": 1.31, "r2SCAN": 0.67}, "below_conduction_band_in_HSE06_eV": 3.9}, {"transition": "(-2/-3)", "above_valence_band_eV": {"HSE06": 4.12, "r2SCAN": 3.38}, "below_conduction_band_in_HSE06_eV": 1.09}, {"transition": "(-3/-4)", "above_valence_band_eV": {"HSE06": 3.9, "r2SCAN": 3.27}, "below_conduction_band_in_HSE06_eV": 1.31}], "parts_alone": {"Ge_Zr": {"stable_charges_in_HSE06": [1, 0, -2], "charge_transition_levels": [{"transition": "(+1/0)", "above_valence_band_eV": {"HSE06": 0.58, "PBE0": 0.96, "r2SCAN": 0.04, "r2SCAN_in_the_large_cell": 0.03}, "below_conduction_band_in_HSE06_eV": 4.63}, {"transition": "(0/-2)", "above_valence_band_eV": {"HSE06": 3.71, "PBE0": 4.09, "r2SCAN": 3.04, "r2SCAN_in_the_large_cell": 3.05}, "below_conduction_band_in_HSE06_eV": 1.5}], "levels_of_metastable_charges_between": [{"transition": "(0/-1)", "above_valence_band_eV": {"HSE06": 3.96, "PBE0": 4.35, "r2SCAN": 3.24, "r2SCAN_in_the_large_cell": 3.25}, "below_conduction_band_in_HSE06_eV": 1.25}, {"transition": "(-1/-2)", "above_valence_band_eV": {"HSE06": 3.46, "PBE0": 3.84, "r2SCAN": 2.84, "r2SCAN_in_the_large_cell": 2.84}, "below_conduction_band_in_HSE06_eV": 1.75}]}, "Mg_Zr": {"stable_charges_in_HSE06": [2, 1, 0, -2], "charge_transition_levels": [{"transition": "(+2/+1)", "above_valence_band_eV": {"HSE06": 0.23, "PBE0": 0.61}, "below_conduction_band_in_HSE06_eV": 4.98}, {"transition": "(+1/0)", "above_valence_band_eV": {"HSE06": 0.66, "PBE0": 1.04}, "below_conduction_band_in_HSE06_eV": 4.55}, {"transition": "(0/-2)", "above_valence_band_eV": {"HSE06": 1.36, "PBE0": 1.74, "r2SCAN": 0.57, "r2SCAN_in_the_large_cell": 0.57}, "below_conduction_band_in_HSE06_eV": 3.85}], "levels_of_metastable_charges_between": [{"transition": "(0/-1)", "above_valence_band_eV": {"HSE06": 1.71, "PBE0": 2.09, "r2SCAN": 0.77, "r2SCAN_in_the_large_cell": 0.79}, "below_conduction_band_in_HSE06_eV": 3.5}, {"transition": "(-1/-2)", "above_valence_band_eV": {"HSE06": 1.0, "PBE0": 1.39, "r2SCAN": 0.36, "r2SCAN_in_the_large_cell": 0.35}, "below_conduction_band_in_HSE06_eV": 4.2}]}}, "states": [{"method": "HSE06", "charge": 0, "stable_for_fermi_levels_eV": [0.0, 1.6], "net_spin_μB": 0, "structure": "One O lies between the sites, with 1 O at 1.44 Å, 1 Ge at 1.90 Å and 2 Zr at 2.26 to 2.84 Å. One Ge lies 0.50 Å from a 7-fold site of Zr, with 5 O at 1.78 to 1.92 Å. One Mg lies on a 7-fold site of Zr, with 6 O at 2.07 to 2.33 Å. A 3-fold site of O is empty, 1.18 Å from the O, 2.45 Å from the Ge and 2.29 Å from the Mg.", "energy_eV": {"HSE06": 2165.841}, "of_which_Kumagai_Oba_correction_eV": 0, "nearest_atoms": ["O 1.02 0.12 0.44", "Ge 1.06 1.66 -0.68", "Mg -2.00 -1.49 -0.04", "O 2.21 0.06 1.25", "O -0.58 2.34 -0.69", "O 2.14 2.76 -1.67", "O 0.42 0.63 -2.12", "O 1.80 2.58 0.83", "O -0.61 -2.84 -0.77", "O -3.45 -2.54 1.02", "O -1.04 -2.00 1.81", "O -2.47 0.10 -1.41", "O -3.02 -2.49 -1.70", "Zr 0.61 -1.06 2.32", "O -2.94 0.21 1.23", "O 2.83 0.09 -1.48", "O 1.76 -2.51 0.98", "O -0.52 0.54 2.90", "Zr 3.35 -1.41 -0.09"], "next_state_found": {"method": "HSE06", "higher_by_eV": {"HSE06": 0.18}, "net_spin_μB": 0, "structure": "One O lies between the sites, with 1 O at 1.44 Å, 1 Ge at 1.85 Å and 1 Zr at 2.20 Å. One Ge lies 0.52 Å from a 7-fold site of Zr, with 5 O at 1.80 to 1.90 Å. One Mg lies on a 7-fold site of Zr, with 6 O at 2.04 to 2.31 Å. A 3-fold site of O is empty, 1.30 Å from the O, 2.49 Å from the Ge and 2.33 Å from the Mg."}}, {"method": "HSE06", "charge": -1, "stable_for_fermi_levels_eV": null, "net_spin_μB": 1, "structure": "One Ge lies 0.35 Å from a 7-fold site of Zr, with 6 O at 1.85 to 2.04 Å. One Mg lies on a 7-fold site of Zr, with 6 O at 2.07 to 2.33 Å. Those two atoms are 4.28 Å apart. Its largest moments, in μB, are 0.59 on O and 0.40 on O.", "energy_eV": {"HSE06": 2167.724}, "of_which_Kumagai_Oba_correction_eV": 0.291}, {"method": "HSE06", "charge": -2, "stable_for_fermi_levels_eV": [1.6, 4.01], "net_spin_μB": 0, "structure": "One Ge lies on a 7-fold site of Zr, with 6 O at 1.81 to 2.28 Å. One Mg lies on a 7-fold site of Zr, with 7 O at 2.09 to 2.65 Å. Those two atoms are 3.64 Å apart.", "energy_eV": {"HSE06": 2169.035}, "of_which_Kumagai_Oba_correction_eV": 0.724, "nearest_atoms": ["Ge 1.29 1.24 -0.30", "Mg -1.29 -1.24 0.30", "O 0.47 -0.10 0.59", "O -0.21 2.32 -0.50", "O 2.11 2.36 1.04", "O 0.68 0.59 -2.02", "O 2.85 0.22 -0.97", "O -0.66 -2.07 2.12", "O -0.29 -2.88 -0.53", "O -2.16 0.07 -1.16", "O 2.51 2.79 -1.44", "O -2.62 0.20 1.51", "O -3.11 -2.54 1.29", "O -2.73 -2.56 -1.49", "O 2.79 -0.10 1.76"], "next_state_found": {"method": "HSE06", "higher_by_eV": {"HSE06": 0.08}, "net_spin_μB": 0, "structure": "One Ge lies on a 7-fold site of Zr, with 6 O at 1.87 to 2.36 Å. One Mg lies on a 7-fold site of Zr, with 6 O at 2.02 to 2.36 Å. Those two atoms are 3.37 Å apart."}}, {"method": "HSE06", "charge": -3, "stable_for_fermi_levels_eV": null, "net_spin_μB": 1, "structure": "One Ge lies 0.51 Å from a 7-fold site of Zr, with 3 O at 1.79 to 1.84 Å. One Mg lies on a 7-fold site of Zr, with 7 O at 2.07 to 2.37 Å. Those two atoms are 2.92 Å apart. Its largest moments, in μB, are 0.50 on Ge.", "energy_eV": {"HSE06": 2173.152}, "of_which_Kumagai_Oba_correction_eV": 1.284}, {"method": "HSE06", "charge": -4, "stable_for_fermi_levels_eV": [4.01, 5.21], "net_spin_μB": 0, "structure": "One Ge lies 0.43 Å from a 7-fold site of Zr, with 3 O at 1.89 to 2.03 Å. One Mg lies on a 7-fold site of Zr, with 6 O at 2.02 to 2.25 Å. Those two atoms are 3.65 Å apart.", "energy_eV": {"HSE06": 2177.052}, "of_which_Kumagai_Oba_correction_eV": 1.987, "nearest_atoms": ["Ge -1.21 -1.33 0.31", "Mg 1.21 1.33 -0.31", "O 0.38 -0.34 0.56", "O -0.39 -2.93 -0.51", "O -0.52 2.37 -0.52", "O -0.80 -2.09 2.15", "O 0.49 0.58 -2.17", "O 1.98 2.72 1.26", "O 2.41 2.86 -1.42", "O 2.89 0.13 -1.19", "O -2.45 0.29 -1.37", "O -2.91 0.36 1.55", "O 2.63 0.08 1.64", "O -3.39 -2.62 1.39", "O -2.89 -2.56 -1.57"], "next_state_found": {"method": "HSE06", "higher_by_eV": {"HSE06": 0.06}, "net_spin_μB": 0, "structure": "One Ge lies 0.41 Å from a 7-fold site of Zr, with 3 O at 1.90 to 1.98 Å. One Mg lies on a 7-fold site of Zr, with 7 O at 2.04 to 2.42 Å. Those two atoms are 2.96 Å apart."}}], "search": {"charges_tried": [-6, -5, -4, -3, -2, -1, 0, 1, 2], "r2SCAN_relaxations_in_the_small_cell": 611, "r2SCAN_relaxations_in_the_main_cell": 67, "HSE06_relaxations": 41}, "host_crystal": {"lattice": "relaxed in r²SCAN", "primitive_cell_Å": ["5.1540 0.0000 -0.0098", "0.0000 5.2256 0.0000", "-0.8618 0.0000 5.2606"], "atoms_Å": ["Zr 0.9036 0.2201 1.5249", "Zr 3.3885 5.0055 3.7259", "Zr 3.8195 2.8328 1.0956", "Zr 0.4727 2.3927 4.1552", "O -0.1904 3.8812 2.7459", "O 4.4826 1.3444 2.5049", "O 4.0516 1.2684 5.1352", "O 0.2405 3.9572 0.1156", "O 1.6574 0.8734 3.4432", "O 2.6348 4.3522 1.8076", "O 2.2039 3.4861 4.4379", "O 2.0883 1.7394 0.8129"], "static_permittivity_in_r2SCAN_xx_yy_zz": [22.5, 21.0, 16.8], "supercells": {"small": {"atoms": 72, "nearest_image_Å": 9.6}, "main": {"atoms": 144, "nearest_image_Å": 12.5, "matrix": [[-1, -2, -1], [1, -2, 1], [-2, 1, 1]], "k_point": [0.23, -0.23, 0.208]}, "large": {"atoms": 288, "nearest_image_Å": 16}}}, "notes_on_the_results": {"notes_with_values_in_HSE06_unless_they_name_another_method": ["Ge_Zr–Mg_Zr(0) has more of the host's atoms off their sites than at -2, so its further carriers may be held by the rearranged host as much as by the defect.", "Ge_Zr–Mg_Zr(+1) has a state in which atoms of the host have joined or left their sites to take the further holes, which isn't counted. It would lie under the less positive charges for a Fermi level below 0.96 eV.", "Ge_Zr–Mg_Zr(+2) has a state in which atoms of the host have joined or left their sites to take the further holes, which isn't counted. It would lie under the less positive charges for a Fermi level below 0.55 eV.", "Mg_Zr(+2) has more bonds between the host's anions than at -2, so its further holes may be held by the rearranged host as much as by the defect.", "Mg_Zr(+1) has more bonds between the host's anions than at -2, so its further holes may be held by the rearranged host as much as by the defect.", "Mg_Zr(+1) has a state in which atoms of the host have joined or left their sites to take the further holes, which isn't counted. It would lie under the less positive charges for a Fermi level below 0.91 eV. The state that is given lies 0.25 eV above it.", "Mg_Zr(+2) has a state in which atoms of the host have joined or left their sites to take the further holes, which isn't counted. It would lie under the less positive charges for a Fermi level below 0.95 eV. The state that is given lies 1.01 eV above it.", "In HSE06 the host traps a hole by itself, 0.17 eV from the band's edge, so a further one that a defect holds no more than 0.05 eV deeper isn't counted."]}, "run_times": ["search of many r²SCAN relaxations, four at a time, in the small cell, 12 runs (72 atoms): 740 to 2,021 s each on 16 vCPUs (AMD EPYC).", "r²SCAN relaxation, in the main cell, 69 runs: 39 to 415 s each on 8 vCPUs (AMD EPYC, Intel Xeon).", "HSE06 band edges, in the primitive cell (12 atoms): 15 s on 32 vCPUs (AMD EPYC).", "r²SCAN band edges, in the primitive cell, 2 runs (12 atoms): 4 to 33 s each on 32 vCPUs (AMD EPYC).", "HSE06 relaxation, in the main cell, 42 runs: 6 to 36 s each on one H100.", "HSE06 relaxation, in the main cell, which ended unfinished: 17 s on one H100.", "r²SCAN relaxation, in the large cell, 4 runs: 4 to 6 s each on one H100.", "PBE0 relaxation, in the main cell, 4 runs: 5 to 7 s each on one H100.", "PBE0 band edges, in the primitive cell (12 atoms): 13 s on 32 vCPUs (AMD EPYC)."]}